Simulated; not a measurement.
{"formula": "Sr6BiSb2As", "space_group": "P2_1/c", "property": "refractive index and optical absorption", "method": {"name": "r²SCAN+rVV10 by independent particles, moved to HSE06's gap, without excitons, local fields, phonons or spin–orbit coupling", "program": "dft", "known_error": "In our tests on 54 crystals with direct gaps over 1.2 eV, it missed the refractive index measured below the gap by 3% on average, while Abbe numbers were about a quarter too high, and absorption near the edge was often only half the measured."}, "notes": ["If p, d or f levels of Bi and Sb form a band edge, spin–orbit coupling mixes them, which can shrink the spread between polarisations.", "The onsets share the error of HSE06's gap. In our tests on 56 compounds of Tl, Pb or Bi, HSE06 without spin–orbit coupling missed the measured gap by 0.5 eV on average, and was usually too wide.", "The remaining notes are on the crystal's structure and ground state.", "Without spin–orbit coupling, the gap in r²SCAN+rVV10 of a compound of Pb, Bi or Po can be far wider than the real one, as it is in PbTe and Bi₂Te₃.", "With spin–orbit coupling a gap in r²SCAN+rVV10 is usually too narrow, so it needn't be nearer the real one than the gap without."], "caution": "Some of these results are doubtful; see the notes after them.", "structure": {"cell": {"a": 8.055, "b": 8.63, "c": 13.895, "beta": 124.68}, "sites": [["Sr", "4e", 0.1277, 0.1787, 0.4353], ["Sr", "4e", 0.2441, 0.6994, 0.4213], ["Sr", "4e", 0.4072, 0.0766, 0.2587], ["Bi", "2a", 0, 0, 0], ["Sb", "4e", 0.2193, 0.0778, 0.745], ["As", "2d", 0.5, 0, 0.5]], "relaxed_in": "r²SCAN+rVV10", "starting_structure": "a calculated one from the Alexandria database"}, "values": {"refractive_index_at_long_wavelengths": 2.84, "electronic_permittivity": 8.09, "refractive_index_at_589_nm": 3.59, "refractive_index_at_589_nm_by_polarisation": {"at 11° from a": 3.46, "along b": 3.56, "at 46° from c": 3.77}, "birefringence_at_long_wavelengths": 0.072, "birefringence_at_589_nm": 0.31, "abbe_number": null, "onset_of_direct_absorption_at_1_per_μm_eV": 1.37, "onset_above_band_gap_eV": 0.19, "onset_of_direct_absorption_at_10_per_μm_eV": 1.92, "direct_absorption_at_589_nm_per_μm": 16, "efficiency_of_an_ideal_solar_cell_0.5_μm_thick_by_direct_absorption_percent": 27.7}, "ground_state": {"method": "r²SCAN+rVV10", "program": "dft", "energy_above_hull_meV_per_atom": 70, "magnetic_order": "none"}, "notes_on_the_results": {"notes": ["Every transition is moved up by 0.14 eV, which makes the least direct gap 1.17 eV, as in HSE06. That is also its band gap.", "The transition across r²SCAN+rVV10's least direct gap, at Γ, is allowed: its Kane energy 2|p|²/m is 1.24 eV, as a mean over polarisations. Another strong transition lies only 0.11 eV higher, and isn't counted.", "Some polarisation reaches 1 per μm at 1.23 eV, and at 1.50 eV all of them do, a spread of 0.27 eV. The first polarisation lies at 5° from c and the last at 46° from a, 73° apart.", "Up to 8 eV, the mean ε₂, smoothed by 0.1 eV, has a peak of 11 at 3.0 eV.", "Light of 589 nm lies above the direct gap, so the index there is the real part of a complex one, which we haven't tested and which can change fast with the wavelength. The mean index doesn't rise from 656 nm to 486, where it is 3.71 and 3.47, so it has no Abbe number.", "Sunlight (AM1.5G) offers 41.4 mA/cm² above the band gap of 1.17 eV, of which a film 500 nm thick on a mirror, with no reflection at its front, absorbs 34.5. With only the radiative loss of a perfect absorber with that gap, a film's efficiency would be 27.7%.", "Spin–orbit coupling, which is left out, narrows the least direct gap by 0.18 eV, and may move the onsets by as much."]}, "run_times": {"this_property": ["HSE06 single point with band energies (20 atoms, 12 k-points, bands at 8 k-points): 39 s on 32 vCPUs (AMD EPYC).", "r²SCAN+rVV10 single point with independent-particle optics (20 atoms, 24 k-points, 12-point k-mesh for the optics, 312 bands, k·p interpolation between the k-points): 54 s on 16 vCPUs (AMD EPYC).", "r²SCAN+rVV10 single point with independent-particle optics (20 atoms, 24 k-points, 1 k-point for the optics, 95 empty bands): 30 s on 16 vCPUs (AMD EPYC).", "Together these used 43 vCPU-minutes."]}}